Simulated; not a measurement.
{"formula": "AcPaNi2Si2", "space_group": "P-3m1", "property": "band gap", "method": {"name": "HSE06, without phonons or spin–orbit coupling", "program": "dft", "known_error": "In our tests HSE06 closed several narrow gaps, of up to 0.3 eV, and an optical one of 0.75 eV. A zero can also be false where the real crystal has a lower symmetry."}, "notes": ["The remaining notes are on the crystal's structure and ground state.", "Few compounds of Pa have been made, so a missing competing phase is likelier than usual.", "DFT can miss strong correlation in the 5f bands of protactinium, so the real states at the Fermi level may be quite different."], "structure": {"cell": {"a": 4.127, "c": 8.051}, "sites": [["Ac", "1a", 0, 0, 0], ["Pa", "1b", 0, 0, 0.5], ["Ni", "2d", "1/3", "2/3", 0.2911], ["Si", "2d", "1/3", "2/3", 0.7201]], "relaxed_in": "r²SCAN", "starting_structure": "a calculated one from the Alexandria database"}, "values": {"band_gap_eV": 0.0, "band_gap_with_spin_orbit_eV": null}, "ground_state": {"method": "r²SCAN", "program": "dft", "energy_above_hull_meV_per_atom": 8, "band_gap_eV": 0.0, "band_gap_with_spin_orbit_eV": 0.0, "magnetic_order": "none"}, "notes_on_the_results": {"notes": ["HSE06 with spin–orbit coupling wasn't run, since so plain a metal would have no gap with it either."]}, "run_times": {"this_property": ["HSE06 single point with band energies (6 atoms, 196 k-points, bands at 6 k-points): 4.8 min on 16 vCPUs (Intel Xeon)."]}}